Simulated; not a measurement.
{"formula": "ZnGeN2", "space_group": "Pna2_1", "property": "relaxed structure and ground state", "method": {"name": "BEEF-vdW", "program": "VASP 6.6.1", "in_general": "The crystal is relaxed with density functional theory in VASP, a plane-wave PAW code, using BEEF-vdW, a nonlocal van der Waals functional that was trained on molecules, solids and surfaces, with spin. DFT starts from a learned potential's guess (PET-MAD or PET-OMat) where that lies near the starting structure, and from the starting structure too where the guess goes far. A few collinear magnetic orders are tried wherever a moment survives, and the relaxation keeps the starting symmetry unless such an order lowers it. All this is at 0 K, for perfectly ordered crystals, without zero-point energy, spin–orbit coupling or a Hubbard U. VASP gives the energies, forces and stresses, and our own optimiser moves the atoms and the cell, with the stress corrected for the finite cutoff."}, "values": {"volume_Å3_per_atom": 11.86, "density_g_per_cm3": 5.81, "formation_energy_eV_per_atom": -0.126, "band_gap_eV": 1.69, "least_direct_gap_eV": 1.69, "magnetic_order": "none"}, "structure": {"cell": {"a": 5.528, "b": 6.519, "c": 5.267}, "sites": [["Zn", "4a", 0.0845, 0.1247, 0], ["Ge", "4a", 0.0762, 0.6254, 0.0008], ["N", "4a", 0.0658, 0.61, 0.3593], ["N", "4a", 0.0983, 0.1403, 0.3931]], "relaxed_in": "BEEF-vdW", "starting_structure": "a measured one from the Crystallography Open Database", "before_relaxation": {"space_group": "Pna2_1", "cell": {"a": 5.454, "b": 6.441, "c": 5.194}, "sites": [["Zn", "4a", 0.083, 0.12, 0], ["Ge", "4a", 0.083, 0.625, 0], ["N", "4a", 0.07, 0.615, 0.365], ["N", "4a", 0.095, 0.14, 0.385]]}}, "measured": ["Measured at an unlisted temperature: a = 5.454 Å, b = 6.441 Å and c = 5.194 Å (Wintenberger et al., Materials Research Bulletin 8, 1049, 1973; COD 1528213). The relaxed volume is 4.0% larger. In the measured cell, the relaxed fractional coordinates put every atom within 0.06 Å of its measured place."], "notes_on_the_results": {"notes": ["Relaxed ZnGeN₂: space group Pna2_1, 16 atoms in the primitive cell, 11.86 Å³ per atom, 5.81 g/cm³", "Neighbours: Zn has 4 N (1 at 2.06, 2 at 2.07 and 1 at 2.08 Å) [ZnN₄ tetrahedron, angles 107 to 114°]. Ge has 4 N (1 at 1.88 and 3 at 1.89 Å) [GeN₄ tetrahedron]. N1 has 2 Ge at 1.88 and 1.89 Å and 2 Zn at 2.06 and 2.07 Å. N2 has 2 Ge at 1.89 Å and 2 Zn at 2.07 and 2.08 Å. The shortest Zn–Ge distance is 3.17 Å, Ge–Ge 3.21 Å and Zn–Zn 3.21 Å.", "Formation energy: −0.126 eV per atom, from hcp Zn (space group P6_3/mmc), Ge (space group Fd-3m) and N₂ molecules.", "Magnetism: no moments survive from a start with parallel spins.", "Band gap (BEEF-vdW): 1.69 eV, direct, at Γ."]}, "run_times": {"this_calculation": ["VASP, BEEF-vdW single point, 2 runs (16 atoms): 59 s (36 k-points, spin-polarised, light settings) and 68 s (120 k-points) on 32 vCPUs (AMD EPYC).", "The learned potential PET-OMat, finite-difference Hessian to precondition DFT's relaxation (16 atoms): 11 s on 4 vCPUs (AMD EPYC).", "VASP, BEEF-vdW relaxation (16 atoms, 36 k-points, 3 steps): 2.7 min on 32 vCPUs (AMD EPYC).", "VASP, BEEF-vdW single point with band energies (16 atoms, 48 k-points, bands at 67 k-points): 2.4 min on 32 vCPUs (AMD EPYC).", "Together these used 3.9 vCPU-hours."]}}